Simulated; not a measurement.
{"fragment": "CCHCHC", "formula": "C4H2", "covered_by": "O*, 6 in the cell, or 5.6 a nm²", "face": "Rh(211)", "about": "Part of a network of reactions for the thermal atomic layer deposition of Rh on itself. The slab was cut from the crystal at rev-vdW-DF2's lattice (a = 3.811 Å), and is 8.4 Å thick, with its lowest 50% of atoms held. It has (111) terraces three atoms wide, between (100) steps. In rev-vdW-DF2's tests of this slab with Cl, CO and an adatom, a finer k-mesh than the energies' moved an energy of adsorption by up to 0.02 eV (1.3%), a wider cell (where the site was the same) by 0.006 eV (0.4%), and more held layers by 0.03 eV (1.7%), where the percentages are of those energies' mean size. The clean slab has no moment in rev-vdW-DF2, but r²SCAN+rVV10 has a magnetic state that is 2 meV an atom lower, which isn't used.", "method": "Plane-wave PAW DFT in our DFT code. rev-vdW-DF2 made the structures and vibrations, from starts that learned potentials proposed, and r²SCAN+rVV10, optB88-vdW and RPBE are single points on those structures. optB88-vdW is close kin to rev-vdW-DF2, so their agreement shows little. RPBE has no dispersion, so it binds large fragments too weakly, to the slab and to each other. A star marks what is adsorbed. Energies are electronic, with no zero-point energy unless they say so. PET-MAD ran with D3 dispersion. The slab is Rh72, with its lowest 36 atoms held, in a cell of 1.07 nm² by 25 Å, with a dipole correction. Its k-mesh is 2×2 shifted for structures and 3×3 for energies, which are extrapolated from a Gaussian smearing of 0.2 eV. Each energy had a search for lower electronic states. rev-vdW-DF2's also tested for a magnet, and the other methods have spin only where it found one. In a bond or a structure the slab's atoms are marked (s) and the layer's (l), and z is from the slab's highest atom under the layer alone. Atoms count as bonded within 1.22 times the sum of their covalent radii plus 0.1 Å, and hollows of different stacking aren't told apart. Wavenumbers are with the slab held still, so by the reduced mass the stretch of a bond to one of its atoms is too low, by up to about half where that atom is much the lighter. The layer is held still too, so the stretch of a heavy atom's bond to one of its light atoms can be several times too low. The layer's copies are spectators, and whatever the equation names is added to them. Every structure has that same count, which stay whole on the slab but are arranged anew, and its energy is taken against the layer alone, as its own search arranged it, which needn't be the lowest way. What is added can squeeze the spectators into the rest of a small cell, which can cost more than on a wide face at this coverage. Only a metal atom that is added, bare or in a complex, may bond to spectators, and not if one of its ligands is their like. Any other bond to one counts as another species, and so as another step. Whether such a layer would form, or last at a process's temperature, isn't tested here.", "the_layer_alone_in_rev-vdW-DF2": {"copies_by_their_bonds": {"O to 3 Rh": 6}}, "known_errors": ["Against 9 binding energies of H, O and small molecules on Ru, Rh and Ir, derived from measurements, the mean absolute error was 0.33 eV (29% of the mean size) in rev-vdW-DF2, 0.49 (43%) in r²SCAN+rVV10, 0.33 (29%) in optB88-vdW and 0.29 (25%) in RPBE. In rev-vdW-DF2, all of them were too strong. RPBE's error is mostly that of NH₃ and two alkanes, which it binds too weakly or not at all. In rev-vdW-DF2, 7 differences between them of over 0.2 eV (0.61 on average) were 25% off, and 100% had the right sign. So rev-vdW-DF2 missed our pass mark (0.2 eV and 25%, with differences under 50% off and 85% right in sign). Trends between faces are barely tested. No measured case had a halogen, a precursor or a large ligand, or was on Mo or a compound.", "That check is of clean faces. Among spectators only two values were checked, water's binding among O on Ru and CO's barrier to burning among O on Rh (with 0.44 of a layer, against the measured 0.5), and the mean absolute error was 0.18 eV (20% of the mean size) in rev-vdW-DF2, 0.33 (37%) in r²SCAN+rVV10, 0.18 (21%) in optB88-vdW and 0.27 (30%) in RPBE. These are too few for a pass.", "A lower arrangement may exist. A fragment that is no step's reactant has seldom had such a start.", "Of 161 random states and tops on covered faces, a search twice as long from another seed found one lower by over 0.1 eV for 29 (18%), by 1.12 eV at most, and only a higher one for 25. It found one for 1 of the 2 that had none.", "In 14 random cases with no spin in the narrower cells, VASP's r²SCAN+rVV10 gave the saddles' heights over their two ends within 0.008 eV of this program's on average (1.0% of their mean size), and 0.04 eV at worst."], "search": "The learned potential PET-MAD relaxed 68 starts, and then 32 changes to the lowest. Some were set aside, as it bonded to a spectator (5 starts); it broke up (4 starts). Another learned potential relaxed the lowest again. DFT relaxed 5 of the proposed structures.", "reaction": "4 CH4(g) → CCHCHC* + 7 H2(g)", "its_energy_eV": {"covered": {"rev-vdW-DF2": 4.41, "r²SCAN+rVV10": 4.85, "optB88-vdW": 4.65, "RPBE": 6.03, "range": "1.62 eV, 32% of their mean size (0.44 eV without RPBE)", "signs": "agree"}, "clean": {"rev-vdW-DF2": 3.69, "r²SCAN+rVV10": 4.01, "optB88-vdW": 3.9, "RPBE": 5.28}}, "rise_from_the_clean_face_eV": {"rev-vdW-DF2": 0.72, "r²SCAN+rVV10": 0.84, "optB88-vdW": 0.75, "RPBE": 0.74, "range": "0.12 eV, 16% of their mean size (0.12 eV without RPBE)", "signs": "agree"}, "in_rev-vdW-DF2": {"bonded": "C to 3 Rh; C to 1 Rh (×2); C to 4 Rh", "bonded_on_the_clean_face": "C to 3 Rh (×2); C to 1 Rh (×2)", "bonds_to_the_slab_Å": {"C1–Rh(s)": [1.99, 2.0, 2.03], "C2–Rh(s)": [2.28], "C4–Rh(s)": [2.19], "C6–Rh(s)": [2.05, 2.09, 2.11, 2.15]}, "own_bonds_Å": {"C1–C2": 1.45, "C2–H3": 1.09, "C2–C4": 1.43, "C4–H5": 1.09, "C4–C6": 1.45}, "bader_charge_e": -0.62, "bader_charges_e": {"C1": -0.3, "C2": -0.05, "H3": 0.08, "C4": -0.04, "H5": 0.08, "C6": -0.39}, "work_function_eV": {"the_layer_alone": 5.67, "with_it": 5.23}, "wavenumbers_cm-1": "238 276 336 381 407 453 488 532 729 802 869 1021 1081 1126 1284 1311 3049 3064", "to_the_nearest_spectators_Å": ["C1–O(l) 2.84", "C4–O(l) 3.72", "C6–O(l) 3.92"], "structure_Å": "C1 0.00 0.00 -0.12; C2 0.03 -0.74 1.12; H3 -0.49 -0.38 2.01; C4 1.02 -1.78 1.22; H5 1.29 -2.21 2.19; C6 1.52 -2.28 -0.04; Rh(s) -1.24 0.71 -1.52; Rh(s) 0.88 -1.02 -1.60; Rh(s) 1.16 1.55 -0.74; Rh(s) -0.60 -2.63 0.02; Rh(s) 2.98 -2.62 -1.50; Rh(s) 1.57 -4.33 -0.10; O(l) 2.53 1.02 0.65; O(l) -1.77 -4.17 0.61; O(l) 1.72 -6.10 0.83"}, "run_times": ["a search for a fragment's layers with the learned potential PET-MAD (97 atoms): 5,657 s on 16 vCPUs (AMD EPYC).", "anneals by molecular dynamics, and relaxations with a learned potential, and not DFT (78 atoms): 107 s on one shared H100.", "relaxations with a learned potential, and not DFT, 2 runs (78 to 84 atoms): 1 to 2 s each on one shared H100.", "rev-vdW-DF2 relaxation of a slab in our DFT code, 10 runs (78 to 84 atoms): 60 to 217 s each on 16 vCPUs (AMD EPYC).", "rev-vdW-DF2 single point on a slab in our DFT code, with a search for lower electronic states, 3 runs (78 to 84 atoms): 56 to 543 s each on 16 vCPUs (AMD EPYC, Intel Xeon).", "a search for a fragment's poses with the learned potential PET-MAD (78 atoms): 476 s on 16 vCPUs (AMD EPYC).", "a search for a fragment's poses among spectators with the learned potential PET-MAD (84 atoms): 356 s on 16 vCPUs (AMD EPYC).", "r²SCAN+rVV10 single point on a slab in our DFT code, with a search for lower electronic states, 2 runs (78 to 84 atoms): 267 to 638 s each on 16 vCPUs (AMD EPYC, Intel Xeon).", "optB88-vdW single point on a slab in our DFT code, with a search for lower electronic states, 2 runs (78 to 84 atoms): 75 to 153 s each on 16 vCPUs (AMD EPYC, Intel Xeon).", "RPBE single point on a slab in our DFT code, with a search for lower electronic states, 2 runs (78 to 84 atoms): 45 to 69 s each on 16 vCPUs (AMD EPYC).", "rev-vdW-DF2 force constants of an adsorbate by finite differences in our DFT code (84 atoms): 1,220 s on 16 vCPUs (Intel Xeon)."]}